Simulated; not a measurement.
{"formula": "MgZnIn", "space_group": "P6_3/mmc", "property": "Bader charges", "method": {"name": "r²SCAN, with Bader's analysis of the density", "program": "our DFT code", "known_error": "In our tests on over 100 crystals, our DFT code's and VASP's mean charges of an element differed by 0.01 e in the median, and by about 0.3 e at most, in perchlorates, where our DFT code's match a calculation with all the electrons."}, "notes": ["A Bader charge is not an oxidation state: in a salt it's usually smaller, and in an alloy it also counts how the atoms share the space.", "Our own script averages the atoms' charges, and gives any maximum of the density on a bond between two like atoms of a non-metal or metalloid to those atoms.", "Electrons between the atoms, as in an electride, count as an atom's unless the density has a maximum there."], "values": {"mean_charges_e": {"Mg": 1.51, "Zn": -0.65, "In": -0.85}, "mean_basin_volumes_Å3": {"Mg": 7.3, "Zn": 22.2, "In": 30.8}}, "structure": {"cell": {"a": 4.702, "c": 12.605}, "sites": [["Mg", "2a", 0, 0, 0], ["Mg", "2b", 0, 0, 0.25], ["Zn", "4f", "1/3", "2/3", 0.1462], ["In", "4f", "1/3", "2/3", 0.6051]], "relaxed_in": "r²SCAN", "starting_structure": "a calculated one from the Alexandria database"}, "ground_state": {"method": "r²SCAN", "program": "our DFT code", "energy_above_hull_meV_per_atom": 93, "magnetic_order": "none"}, "run_times": {"this_property": ["Our DFT code, r²SCAN single point with Bader charges (12 atoms, 484 k-points): 48 s on 4 vCPUs (Intel Xeon)."]}}